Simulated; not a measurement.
{"film": "amorphous CaMgSi₂O₆", "gas": "H₂O", "method": "Plane-wave PAW DFT in VASP 6.6.1, at Γ, in fixed periodic cells with one neutral molecule or atom of the gas. The learned potential PET-MAD-S 1.6, with D3, proposed the sites and paths, and chose the optimiser's steps. Any structure here was then relaxed on r²SCAN+rVV10's own forces, with a cutoff of 400 eV and VASP's standard PAW datasets for most non-metals. Those settings also gave the vibrations, and leave multiple bonds such as N₂'s about 1% too long. Energies are single points at those structures, with more accurate datasets and a cutoff of 600 eV, in r²SCAN+rVV10, rev-vdW-DF2, PBE0-D3(BJ) and r²SCAN. The last lacks long-range dispersion, and any of them may prefer another site or path than the first's. Spin is assumed to be absent. Energies have no zero-point or thermal term, unless they say so.", "cells": "The film is modelled by 6 periodic cells, with no surface, which were chosen from 8 for a low energy, a wide gap and few dangling bonds. First the learned potential PET-MAD-S 1.6 quenched them from the melt at a median of about 70 K/ps, with springs to keep hot anions from pairing. r²SCAN, in an earlier build of our DFT code, then aged each by keeping whichever of over 100 local disturbances lowered it, and r²SCAN+rVV10 relaxed it to zero stress. This case tried 5 of them, with their atoms relaxed again in VASP.", "check_against_measurements": "This case has no verdict of its own. r²SCAN+rVV10's medians, with zero-point energy, were compared with measurements by marks that were set beforehand. Plain, melt-quenched amorphous SiO₂ passes, against silica glass. For He, Ne, H₂, O₂, Ar and N₂ the barriers to diffusion are off by 0.11 eV (14%) on average, and the permeabilities, at 200 to 1,000 °C, by a factor of 5. With Kr too, the permeabilities' activation energies are off by 0.16 eV (19%). Ar's barriers are too high, and O₂'s and N₂'s too low. SiO₂ of ordinary density that was built by bond switching is too open: its permeabilities are about 30 times too high, and their activation energies just miss their mark of 25%. A looser set of four barriers to diffusion, whose real films may differ from these cells, is off by 44%, and misses its mark of 35%. He's in amorphous ZrSiO₄ is within 1%, and water's is too low by under 10% in SiO₂ and by about a quarter in porous SiCOH, but H₂'s in hydrogenated carbon is six times too high. Against membranes that probably have pores or defects, with no mark, the activation energies of He and H₂ in SiC:H are six to eight times too high, and in the most methylated SiCOH, He's is about 20% too high and CO₂'s a third of the measured one. So a deposited film may pass a gas far more easily than these cells do.", "known_errors": "These are of the barrier to permeation in r²SCAN+rVV10, with percentages of the values' mean size. A case's cells scatter by 0.42 eV (37%) on average, as a standard deviation, so a median of five is itself rough. In cells of 22 films, nearly all of light elements, eight k-points or single points in a second code (our DFT code) each moved it by under 0.01 eV (under 1%) on average. Relaxing at the final settings moved it by 0.02 eV (1%), mostly through one cell that fell by a fifth. In the learned potential, eight copies of the cell with one molecule lowered it by 0.04 eV (3%) on average, and by up to 0.12 eV, in the 20 that converged. A harder search from another seed gave the same value, to 0.03 eV, in 24 of 28 cells, a lower one in two, a higher one in one, and no path in one. ", "film_alone": {"atoms_in_a_cell": {"Ca": 11, "Mg": 11, "O": 66, "Si": 22}, "density_g_per_cm3": 2.78, "median_gap_at_Γ_eV": {"r²SCAN+rVV10": 4.52, "rev-vdW-DF2": 3.96, "PBE0-D3(BJ)": 6.47, "r²SCAN": 4.63}}, "definitions": "A cell's path is the lowest that was found on which the gas can go on without end, in any one direction, through the periodic film. A window is a narrow place between two voids, and a top is a maximum of the energy along a path. The barrier to permeation is the highest top's energy minus the free gas's, and is negative where the whole path lies below that. The barrier to diffusion is that top's energy minus the cell's lowest site's, for a gas that has come to equilibrium among the sites. The gas has to stay whole, with no new covalent bond, though it may bind to a metal's ion, and H₂O, NH₃, HF and H₂ to any cation. Nothing here includes pinholes, cracks, grain boundaries, pores wider than a cell or transport after a reaction, any of which can carry far more in a real film. The potential searched the windows, dropping any hop in which the gas reacts, and it alone shows that a path joins up. DFT converged those of its tops that could be the highest, and their rivals, and then relaxed to both sides of the highest. A ring is a loop of the film's bonds at that top. The gas is followed in straight lines from the top to the minima on both sides, and may cross the smallest ring well before or after the top, which counts only if that ring is still whole. A larger ring is also named if one was found around the gas at the top. A top's lowest vibration is taken for the one along the path, and is left out. The gas's vibrations are harmonic, with the film held. One whose force constant is negative or under 0.05 eV/Å² is listed as soft, and is raised to that wherever it's used. The film's strain energy is that of its atoms as they stand, with the gas taken away, minus the relaxed film's. Two of the film's atoms count as bonded up to 0.33 Å beyond their covalent radii's sum, but not a metal to a metal, Si or Ge, nor two cations that only share an edge. A bond is listed as broken or made only if their distance also changes by more than 0.5 Å.", "cells_with_a_value": 5, "doubts": ["Some of these results are doubtful; see the notes after them."], "median_barrier_to_permeation_eV": {"r²SCAN+rVV10": 0.29, "rev-vdW-DF2": 0.53, "PBE0-D3(BJ)": 0.38, "r²SCAN": 0.52}, "methods_with_dispersion_agree_on_that": {"on_the_sign": true, "spread_eV": 0.24, "as_a_percent_of_r²SCAN+rVV10's": 83}, "median_barrier_to_diffusion_eV": {"r²SCAN+rVV10": 1.71, "rev-vdW-DF2": 1.72, "PBE0-D3(BJ)": 1.71, "r²SCAN": 1.72}, "r²SCAN+rVV10's_medians_with_the_gas's_zero-point_energy_eV": {"permeation": 0.42, "diffusion": 1.73}, "rough_permeability": {"about": "By transition-state theory at each cell's highest top alone: (kT/h) × (q_top/q_gas) × exp(−E/kT) × L²/(3V) ÷ RT. E is the barrier to permeation with no zero-point energy, L the path's repeat and V the cell's volume. q_top is the partition function of the gas's vibrations there, less the lowest, and q_gas the free ideal gas's in a unit volume, both from the bottoms of their wells. Every method takes r²SCAN+rVV10's vibrations. For a dilute gas, the flux through a film is this times the difference in pressure, divided by the thickness. It leaves out other paths and tops, tunnelling, the film's own motion and any change in the film on heating. It's therefore uncertain by a power of ten at best, and by many where the barrier is high, the film is cold or the cells differ. At 25 °C the median cell's lowest site would be half full at about 1e-7 Pa, above which the gas isn't dilute and this may not hold.", "median_log10_of_mol_per_m_s_Pa": {"25 °C": {"r²SCAN+rVV10": -22.5, "rev-vdW-DF2": -26.7, "PBE0-D3(BJ)": -24.0, "r²SCAN": -26.5}, "200 °C": {"r²SCAN+rVV10": -20.2, "rev-vdW-DF2": -22.8, "PBE0-D3(BJ)": -21.2, "r²SCAN": -22.7}, "400 °C": {"r²SCAN+rVV10": -19.0, "rev-vdW-DF2": -20.9, "PBE0-D3(BJ)": -19.7, "r²SCAN": -20.8}, "900 °C": {"r²SCAN+rVV10": -17.7, "rev-vdW-DF2": -18.8, "PBE0-D3(BJ)": -18.1, "r²SCAN": -18.7}}, "r²SCAN+rVV10's_in_each_cell": {"25 °C": [-28.6, -39.1, -22.1, -22.5, -20.7], "200 °C": [-24.2, -30.5, -20.0, -20.2, -19.0], "400 °C": [-22.0, -26.2, -18.9, -19.0, -18.1], "900 °C": [-19.6, -21.7, -17.7, -17.7, -17.1]}}, "by_cell": {"cell 1": {"search": "The potential tried 70 windows and relaxed 117 hops among 76 sites, in 60,132 force calls. The path repeats after 11.1 Å. DFT was run at 1 of its 17 tops, and at 4 of rival paths. It found a dip beside the highest, and so searched on beyond that.", "highest_top": {"energy_above_the_free_gas_eV": {"r²SCAN+rVV10": 0.69, "rev-vdW-DF2": 1.06, "PBE0-D3(BJ)": 0.71, "r²SCAN": 0.9}, "r²SCAN+rVV10": {"it_is": "a converged saddle", "zero-point_energy_above_the_free_gas's_eV": 0.08, "gas's_wavenumbers_per_cm": [480, 570, 1000, 1230, 1230, 1370, 1560, 3170], "gas's_bonds_Å": [0.992, 1.121], "nearest_contacts_Å": "H···O 1.24, H···O 1.57, O···Mg 1.94, H···Si 2.18, H···Ca 2.21, H···O 2.22", "gas's_Bader_charge": -0.1, "from_its_centre_to_the_untouched_film's_nearest_atom_Å": 1.51, "film's_largest_move_Å": "O 0.78", "film's_strain_energy_eV": 1.53, "film's_bonds_changed": {"broken": {"Ca–O": 1, "Mg–O": 2}}, "gas's_atoms_from_its_centre_Å": "O -0.03 0.01 0.05; H 0.97 0.44 -0.19; H -0.43 -0.67 -0.55", "film's_atoms_within_4_Å_of_that_centre": "Mg 0.74 -0.73 1.66; Ca -1.32 1.19 -1.32; O 2.10 0.91 0.05; O -1.74 -1.43 -0.95; O 0.31 -2.52 0.43; O 0.61 1.40 2.12; O 0.34 0.25 -2.81; O -1.21 2.55 0.45; Si -1.24 -2.63 -0.04; Si 1.97 1.98 1.26; Si -0.78 2.34 1.96; Mg 1.63 -2.65 -1.13; O 0.50 2.62 -1.98; Si 1.36 1.50 -2.86; O -2.04 1.34 2.57; O 2.33 -1.72 2.08; O 0.00 -0.96 3.46; O -2.25 -2.48 1.28; O -3.53 1.11 -0.69; Mg 3.63 0.37 -1.01; O 3.35 -1.63 -1.06; O 1.55 3.50 1.06"}}, "barrier_to_diffusion_eV": {"r²SCAN+rVV10": 1.97, "rev-vdW-DF2": 2.25, "PBE0-D3(BJ)": 1.88, "r²SCAN": 1.93}}, "cell 2": {"search": "The potential tried 70 windows and relaxed 171 hops among 103 sites, in 86,946 force calls. The path repeats after 15.4 Å. DFT was run at 2 of its 22 tops, and at 4 of rival paths.", "highest_top": {"energy_above_the_free_gas_eV": {"r²SCAN+rVV10": 1.32, "rev-vdW-DF2": 1.5, "PBE0-D3(BJ)": 1.41, "r²SCAN": 1.56}, "r²SCAN+rVV10": {"it_is": "a converged saddle", "zero-point_energy_above_the_free_gas's_eV": 0.1, "gas's_wavenumbers_per_cm": [300, 420, 560, 800, 1170, 1640, 2490, 3530], "gas's_bonds_Å": [0.977, 1.031], "nearest_contacts_Å": "H···O 1.37, H···O 1.57, O···Ca 2.13, H···Si 2.15, H···Si 2.37, H···O 2.43", "gas's_Bader_charge": -0.08, "from_its_centre_to_the_untouched_film's_nearest_atom_Å": 1.14, "film's_largest_move_Å": "Ca 1.09", "film's_strain_energy_eV": 1.76, "film's_bonds_changed": {"broken": {"Ca–O": 2}, "made": {"Ca–O": 5}}, "gas's_atoms_from_its_centre_Å": "O -0.07 0.00 0.03; H 0.37 -0.69 -0.59; H 0.68 0.64 0.07", "film's_atoms_within_4_Å_of_that_centre": "Ca -1.17 1.73 0.61; O 1.16 -1.59 -1.25; O 1.33 2.06 -0.08; O -0.55 -2.52 0.72; O -1.22 -0.49 2.47; Si 0.82 -2.76 -0.22; Si -0.59 -1.96 2.29; O -2.21 -0.04 -2.24; Si 2.88 1.44 -0.32; Ca 0.28 -0.71 -3.17; O 3.15 0.36 0.83; O -0.27 1.69 -3.01; O 2.87 0.77 -1.85; O -0.27 2.51 2.48; O 0.95 -1.91 2.85; Si -1.84 1.42 -2.82; O -3.28 1.20 1.08; O 2.01 -2.94 0.83; Ca 0.62 0.51 3.62; Si 1.06 3.65 -0.44; Mg 3.52 -1.60 0.29; O -0.57 3.84 -0.26; O -3.43 -1.87 -0.17; O -2.60 2.44 -1.79"}}, "barrier_to_diffusion_eV": {"r²SCAN+rVV10": 2.4, "rev-vdW-DF2": 2.35, "PBE0-D3(BJ)": 2.35, "r²SCAN": 2.39}, "the_step_across_that_top_in_r²SCAN+rVV10": {"gas's_move_Å": 3.2, "film's_largest_move_Å": 1.5, "top_above_the_minima_on_its_two_sides,_at_the_relaxations'_settings_eV": [1.86, 1.04]}}, "cell 3": {"search": "The potential tried 71 windows and relaxed 106 hops among 70 sites, in 62,352 force calls. The path repeats after 11.0 Å. DFT was run at 3 of its 8 tops, and at 2 of rival paths.", "highest_top": {"energy_above_the_free_gas_eV": {"r²SCAN+rVV10": 0.28, "rev-vdW-DF2": 0.51, "PBE0-D3(BJ)": 0.36, "r²SCAN": 0.51}, "r²SCAN+rVV10": {"it_is": "a converged saddle", "zero-point_energy_above_the_free_gas's_eV": 0.12, "gas's_wavenumbers_per_cm": [310, 400, 800, 830, 1000, 1640, 2830, 3390], "gas's_bonds_Å": [0.983, 1.012], "nearest_contacts_Å": "H···O 1.47, H···O 1.70, O···Ca 2.30, H···Si 2.42, H···O 2.42, H···Mg 2.51", "gas's_Bader_charge": -0.06, "from_its_centre_to_the_untouched_film's_nearest_atom_Å": 1.83, "film's_largest_move_Å": "Ca 0.70", "film's_strain_energy_eV": 1.2, "film's_bonds_changed": {"broken": {"Ca–O": 1}, "made": {"Ca–O": 1}}, "gas's_atoms_from_its_centre_Å": "O -0.06 -0.01 -0.03; H 0.75 -0.61 -0.13; H 0.21 0.74 0.56", "film's_atoms_within_4_Å_of_that_centre": "Ca -0.18 0.58 -2.25; O 1.89 -1.43 -0.56; O -1.21 2.17 -0.79; O 0.88 1.83 1.67; O -2.36 -0.15 -1.59; O 0.75 -1.80 2.15; Si -2.51 1.24 -0.79; O -0.24 -2.97 -0.06; Si -0.41 -2.76 1.60; Mg 2.54 -1.43 1.42; Si 1.30 -2.90 -0.68; Si 2.46 1.54 1.71; O 3.15 1.28 0.22; O -3.19 1.08 0.71; O -1.91 -2.25 1.81; Ca 0.42 0.20 3.43; Ca -0.28 3.60 0.73; O 2.70 0.22 2.60; Ca -2.87 -2.49 -0.28; O -0.55 -2.03 -3.28"}}, "barrier_to_diffusion_eV": {"r²SCAN+rVV10": 1.34, "rev-vdW-DF2": 1.35, "PBE0-D3(BJ)": 1.33, "r²SCAN": 1.34}, "the_step_across_that_top_in_r²SCAN+rVV10": {"gas's_move_Å": 3.9, "film's_largest_move_Å": 1.7, "smallest_ring_found_that_the_gas_passes_through": "Ca₄SiO₅", "top_above_the_minima_on_its_two_sides,_at_the_relaxations'_settings_eV": [0.99, 0.46]}}, "cell 4": {"search": "The potential tried 70 windows and relaxed 102 hops among 75 sites, in 78,867 force calls. The path repeats after 11.0 Å. DFT was run at 9 of its 24 tops, and at 7 of rival paths.", "highest_top": {"energy_above_the_free_gas_eV": {"r²SCAN+rVV10": 0.29, "rev-vdW-DF2": 0.53, "PBE0-D3(BJ)": 0.38, "r²SCAN": 0.52}, "r²SCAN+rVV10": {"it_is": "a converged saddle", "zero-point_energy_above_the_free_gas's_eV": 0.13, "gas's_wavenumbers_per_cm": [380, 400, 540, 780, 1140, 1600, 2920, 3650], "gas's_bonds_Å": [0.974, 1.006], "nearest_contacts_Å": "H···O 1.54, O···Mg 2.04, H···O 2.11, H···Si 2.17, H···O 2.30, H···Si 2.38", "gas's_Bader_charge": -0.07, "from_its_centre_to_the_untouched_film's_nearest_atom_Å": 1.52, "film's_largest_move_Å": "O 0.98", "film's_strain_energy_eV": 0.91, "film's_bonds_changed": {"broken": {"Mg–O": 1}, "made": {"Mg–O": 1}}, "gas's_atoms_from_its_centre_Å": "O -0.04 0.00 0.06; H 0.90 -0.26 -0.01; H -0.28 0.24 -0.89", "film's_atoms_within_4_Å_of_that_centre": "Mg -0.75 -1.69 0.94; O -0.44 0.19 -2.42; O 1.44 1.45 1.43; O -1.92 -1.62 -0.87; O 2.34 0.69 -1.22; Si 2.08 1.81 -0.04; Si -1.09 -1.29 -2.20; O -0.81 -0.61 2.63; O 1.10 -2.32 1.23; Mg 1.02 0.06 2.84; O 0.37 -2.12 -2.13; Ca -0.65 2.99 0.91; O 1.16 3.03 -0.61; O -2.51 2.15 -0.18; Mg 1.51 -0.32 -2.93; Si -2.16 0.29 2.83; O -3.28 0.12 1.68; O -1.75 1.88 2.67; Ca 0.05 2.47 -2.77; Ca -3.84 -0.35 -0.48; O -1.74 -3.26 1.45"}}, "barrier_to_diffusion_eV": {"r²SCAN+rVV10": 1.71, "rev-vdW-DF2": 1.72, "PBE0-D3(BJ)": 1.71, "r²SCAN": 1.72}, "the_step_across_that_top_in_r²SCAN+rVV10": {"gas's_move_Å": 3.9, "film's_largest_move_Å": 0.7, "smallest_ring_found_that_the_gas_passes_through": "Mg₃Si₂O₅", "top_above_the_minima_on_its_two_sides,_at_the_relaxations'_settings_eV": [0.53, 0.98]}}, "cell 5": {"search": "The potential tried 72 windows and relaxed 154 hops among 87 sites, in 71,651 force calls. The path repeats after 16.5 Å. DFT was run at 3 of its 13 tops, and at 2 of rival paths. It found a dip beside the highest, and so searched on beyond that.", "highest_top": {"energy_above_the_free_gas_eV": {"r²SCAN+rVV10": 0.23, "rev-vdW-DF2": 0.49, "PBE0-D3(BJ)": 0.28, "r²SCAN": 0.45}, "r²SCAN+rVV10": {"it_is": "a converged saddle", "zero-point_energy_above_the_free_gas's_eV": 0.1, "gas's_wavenumbers_per_cm": [340, 400, 840, 980, 1030, 1570, 2640, 3060], "gas's_bonds_Å": [1.001, 1.022], "nearest_contacts_Å": "H···O 1.53, H···O 1.57, H···Mg 2.21, H···O 2.29, O···Ca 2.35, H···Ca 2.40", "gas's_Bader_charge": -0.1, "from_its_centre_to_the_untouched_film's_nearest_atom_Å": 1.93, "film's_largest_move_Å": "Ca 1.09", "film's_strain_energy_eV": 1.48, "film's_bonds_changed": {"broken": {"Ca–O": 2}}, "gas's_atoms_from_its_centre_Å": "O -0.05 0.01 0.04; H 0.37 -0.89 -0.03; H 0.35 0.68 -0.63", "film's_atoms_within_4_Å_of_that_centre": "Mg 0.48 -0.50 2.15; O 0.84 -2.01 0.97; Ca -2.36 -0.27 -0.30; O 1.19 1.83 -1.19; O -1.82 1.86 -0.63; Ca -0.25 2.60 0.67; O 1.08 -1.35 -2.16; O 0.93 1.41 2.32; Ca 2.66 -0.12 -1.08; O -1.47 -0.46 2.64; Si 0.06 -3.35 0.59; O -0.37 -3.32 -1.01; Si 0.81 1.98 -2.79; Si -2.17 1.75 -2.20; O -0.78 1.64 -3.08; Si 0.47 -2.82 -2.33; O -2.95 0.35 -2.33; O -2.45 2.01 2.18; O -3.52 -1.55 0.96; Si -1.96 0.92 3.34; O 1.82 -1.31 3.29"}}, "barrier_to_diffusion_eV": {"r²SCAN+rVV10": 1.56, "rev-vdW-DF2": 1.68, "PBE0-D3(BJ)": 1.52, "r²SCAN": 1.55}, "the_step_across_that_top_in_r²SCAN+rVV10": {"gas's_move_Å": 1.0, "film's_largest_move_Å": 2.0, "top_above_the_minima_on_its_two_sides,_at_the_relaxations'_settings_eV": [0.58, 0.15]}}}, "notes_on_the_results": {"doubts": ["The gas broke up or bonded to the film in 95 of the learned potential's 1118 relaxations to a site, and in r²SCAN+rVV10's runs at 5 of 49 sites and tops. Those runs are left out. Many starts force it into tight places, so that share isn't a likelihood. Such a reaction could hold it more tightly, or carry it through in another form. A path also has to go round any hop in which it reacts, which can make the barrier far higher.", "In r²SCAN+rVV10 the gas reacts with the film on its way down from cell 1's highest top. That top is still counted, but the gas wouldn't stay whole on that path.", "The search in cell 1 stopped at its limit, so a lower path is more likely to have been missed there.", "The search in cell 2 stopped at its limit, so a lower path is more likely to have been missed there.", "In cell 4, r²SCAN+rVV10 confirmed no saddle at 2 of the path's tops, and slid well aside and below the proposal there, so the value may be too low.", "The search in cell 4 stopped at its limit, so a lower path is more likely to have been missed there.", "The search in cell 5 stopped at its limit, so a lower path is more likely to have been missed there."]}, "run_times": ["r²SCAN+rVV10 relaxation and vibrations of the free gas, in VASP (3 atoms): 507 s on 16 vCPUs (Intel Xeon).", "single points in r²SCAN+rVV10, then rev-vdW-DF2, then r²SCAN, then PBE0-D3(BJ), in VASP, 16 runs (3 to 113 atoms): 158 to 2,425 s each on 16 vCPUs (AMD EPYC, Intel Xeon).", "r²SCAN+rVV10 relaxation of the film alone, in VASP, 14 runs (110 atoms): 193 to 1,992 s each on 16 vCPUs (AMD EPYC, Intel Xeon).", "the search for sites and paths with the learned potential PET-MAD-S 1.6, 5 runs (113 atoms): 6,012 to 13,136 s each on 16 vCPUs (AMD EPYC, Intel Xeon).", "r²SCAN+rVV10 relaxation of the gas at a site, in VASP, 12 runs (113 atoms): 187 to 469 s each on 16 vCPUs (AMD EPYC, Intel Xeon).", "r²SCAN+rVV10 search for the saddle at a top, in VASP, 39 runs (113 atoms): 366 to 3,030 s each on 16 vCPUs (AMD EPYC, Intel Xeon).", "r²SCAN+rVV10 relaxations from both sides of the highest top, in VASP, 6 runs (113 atoms): 1,155 to 2,782 s each on 16 vCPUs (AMD EPYC, Intel Xeon).", "single points in r²SCAN+rVV10, in VASP, 10 runs (110 atoms): 260 to 600 s each on 16 vCPUs (AMD EPYC, Intel Xeon).", "r²SCAN+rVV10 vibrations of the gas in the held film, in VASP, 10 runs (113 atoms): 821 to 1,601 s each on 16 vCPUs (AMD EPYC, Intel Xeon)."]}